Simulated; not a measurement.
{"series": "Ions by the loss of vinyl from InMeₙ(vinyl), in the gas", "what_changes": "the number of Me ligands, n", "about": "These values are gathered from the members' own records, and the series may have further members that aren't given here. A pair of members is compared in the methods that have both. The methods disagree on it if two put it in opposite orders, each by more than any stated margin, and it's otherwise too close to tell if one is within that margin. Signs are counted likewise. A percentage is null where the mean size is within the margin. Agreement between methods doesn't show that they're right.", "quantities": [{"quantity": "the threshold at 0 K of dissociative attachment, with the electron on what is lost, in eV", "methods_and_checks": ["A threshold is the least energy that an electron has to bring for the parts at rest, with no barrier or resonance calculated, and a negative one means that the step gives out energy. Single points in PySCF, in a triple-zeta basis with diffuse functions (quadruple zeta for CCSD(T)), on ωB97X-D3(BJ) structures, with a shared spin–orbit shift and, unless the value is vertical, zero-point energy. A member may never have been made. Each ion has the lowest form that any start reached. Other isomers weren't searched for, and may lie lower. Thresholds of attachment aren't checked against measurements."], "members": [{"member": "e⁻ + In(vinyl) → In + C2H3⁻", "ωB97M-V": 1.88, "PBE0-D3(BJ)": 1.97, "r²SCAN-D4": 1.92, "B2GP-PLYP-D3(BJ)": 2.02, "CCSD(T)": 1.92}, {"member": "e⁻ + InMe(vinyl) → InMe + C2H3⁻", "ωB97M-V": 0.76, "PBE0-D3(BJ)": 0.92, "r²SCAN-D4": 0.94, "B2GP-PLYP-D3(BJ)": 0.81, "CCSD(T)": 0.73}, {"member": "e⁻ + InMe2(vinyl) → InMe2 + C2H3⁻", "ωB97M-V": 2.4, "PBE0-D3(BJ)": 2.42, "r²SCAN-D4": 2.3, "B2GP-PLYP-D3(BJ)": 2.46, "CCSD(T)": 2.44}], "agreement": {"margin": 0.05, "all methods": {"on_each_member's_sign": {"agree": 3, "disagree": 0}, "on_each_pair's_order": {"agree": 3, "disagree": 0}}, "PBE0-D3(BJ) against ωB97M-V": {"on_each_member's_sign": {"agree": 3, "disagree": 0}, "on_each_pair's_order": {"agree": 3, "disagree": 0}, "mean_difference": 0.09, "mean_absolute_difference_as_percent_of_the_mean_size": 5.4, "mean_absolute_difference_in_changes_between_members_as_percent_of_their_mean_size": 8.5}, "r²SCAN-D4 against ωB97M-V": {"on_each_member's_sign": {"agree": 3, "disagree": 0}, "on_each_pair's_order": {"agree": 3, "disagree": 0}, "mean_difference": 0.04, "mean_absolute_difference_as_percent_of_the_mean_size": 6.3, "mean_absolute_difference_in_changes_between_members_as_percent_of_their_mean_size": 17.1}, "B2GP-PLYP-D3(BJ) against ωB97M-V": {"on_each_member's_sign": {"agree": 3, "disagree": 0}, "on_each_pair's_order": {"agree": 3, "disagree": 0}, "mean_difference": 0.0833, "mean_absolute_difference_as_percent_of_the_mean_size": 5.0, "mean_absolute_difference_in_changes_between_members_as_percent_of_their_mean_size": 5.5}, "CCSD(T) against ωB97M-V": {"on_each_member's_sign": {"agree": 3, "disagree": 0}, "on_each_pair's_order": {"agree": 3, "disagree": 0}, "mean_difference": 0.0167, "mean_absolute_difference_as_percent_of_the_mean_size": 2.2, "mean_absolute_difference_in_changes_between_members_as_percent_of_their_mean_size": 4.3}}}, {"quantity": "the threshold at 0 K of dissociative ionisation, in eV", "methods_and_checks": ["A threshold is the least energy that an electron has to bring for the parts at rest, with no barrier or resonance calculated, and a negative one means that the step gives out energy. Single points in PySCF, in a triple-zeta basis with diffuse functions (quadruple zeta for CCSD(T)), on ωB97X-D3(BJ) structures, with a shared spin–orbit shift and, unless the value is vertical, zero-point energy. A member may never have been made. Each ion has the lowest form that any start reached. Other isomers weren't searched for, and may lie lower. The check that follows covers only the members that are marked as within it. On 16 measured thresholds of dissociative ionisation (of halomethanes, three hydrides and three carbonyls), ωB97M-V is off by a mean of 0.25 eV (2.1%), which passes the limit of 3% that was set beforehand, as do its trends."], "members": [{"member": "e⁻ + In(vinyl) → In⁺ + C2H3 + 2 e⁻", "ωB97M-V": 8.34, "PBE0-D3(BJ)": 8.31, "r²SCAN-D4": 8.29, "B2GP-PLYP-D3(BJ)": 8.36, "CCSD(T)": 8.34}, {"member": "e⁻ + InMe(vinyl) → InMe⁺ + C2H3 + 2 e⁻", "ωB97M-V": 8.86, "PBE0-D3(BJ)": 8.73, "r²SCAN-D4": 8.66, "B2GP-PLYP-D3(BJ)": 8.74, "CCSD(T)": 8.81}, {"member": "e⁻ + InMe2(vinyl) → InMe2⁺ + C2H3 + 2 e⁻", "ωB97M-V": 8.91, "PBE0-D3(BJ)": 8.75, "r²SCAN-D4": 8.66, "B2GP-PLYP-D3(BJ)": 8.85, "CCSD(T)": 8.96}], "agreement": {"margin": 0.05, "all methods": {"on_each_member's_sign": {"agree": 3, "disagree": 0}, "on_each_pair's_order": {"agree": 2, "disagree": 0, "too_close_to_tell": 1}}, "PBE0-D3(BJ) against ωB97M-V": {"on_each_member's_sign": {"agree": 3, "disagree": 0}, "on_each_pair's_order": {"agree": 2, "disagree": 0, "too_close_to_tell": 1}, "mean_difference": -0.107, "mean_absolute_difference_as_percent_of_the_mean_size": 1.2, "mean_absolute_difference_in_changes_between_members_as_percent_of_their_mean_size": 22.8}, "r²SCAN-D4 against ωB97M-V": {"on_each_member's_sign": {"agree": 3, "disagree": 0}, "on_each_pair's_order": {"agree": 2, "disagree": 0, "too_close_to_tell": 1}, "mean_difference": -0.167, "mean_absolute_difference_as_percent_of_the_mean_size": 1.9, "mean_absolute_difference_in_changes_between_members_as_percent_of_their_mean_size": 35.1}, "B2GP-PLYP-D3(BJ) against ωB97M-V": {"on_each_member's_sign": {"agree": 3, "disagree": 0}, "on_each_pair's_order": {"agree": 2, "disagree": 0, "too_close_to_tell": 1}, "mean_difference": -0.0533, "mean_absolute_difference_as_percent_of_the_mean_size": 0.8, "mean_absolute_difference_in_changes_between_members_as_percent_of_their_mean_size": 24.6}, "CCSD(T) against ωB97M-V": {"on_each_member's_sign": {"agree": 3, "disagree": 0}, "on_each_pair's_order": {"agree": 2, "disagree": 0, "too_close_to_tell": 1}, "mean_difference": 0.0, "mean_absolute_difference_as_percent_of_the_mean_size": 0.4, "mean_absolute_difference_in_changes_between_members_as_percent_of_their_mean_size": 17.5}}}, {"quantity": "the threshold at 0 K of dissociative attachment, with the electron on what remains, in eV", "methods_and_checks": ["A threshold is the least energy that an electron has to bring for the parts at rest, with no barrier or resonance calculated, and a negative one means that the step gives out energy. Single points in PySCF, in a triple-zeta basis with diffuse functions (quadruple zeta for CCSD(T)), on ωB97X-D3(BJ) structures, with a shared spin–orbit shift and, unless the value is vertical, zero-point energy. A member may never have been made. Each ion has the lowest form that any start reached. Other isomers weren't searched for, and may lie lower. Thresholds of attachment aren't checked against measurements."], "members": [{"member": "e⁻ + In(vinyl) → In⁻ + C2H3", "note": "One determinant may give only part of the spin–orbit lowering of the free In⁻, so thresholds that produce it may be too high.", "ωB97M-V": 2.34, "PBE0-D3(BJ)": 2.12, "r²SCAN-D4": 1.93, "B2GP-PLYP-D3(BJ)": 2.39, "CCSD(T)": 2.28}, {"member": "e⁻ + InMe(vinyl) → InMe⁻ + C2H3", "ωB97M-V": 1.35, "PBE0-D3(BJ)": 1.22, "r²SCAN-D4": 1.1, "B2GP-PLYP-D3(BJ)": 1.31, "CCSD(T)": 1.24}, {"member": "e⁻ + InMe2(vinyl) → InMe2⁻ + C2H3", "ωB97M-V": 1.87, "PBE0-D3(BJ)": 1.79, "r²SCAN-D4": 1.6, "B2GP-PLYP-D3(BJ)": 1.83, "CCSD(T)": 1.79}], "agreement": {"margin": 0.05, "all methods": {"on_each_member's_sign": {"agree": 3, "disagree": 0}, "on_each_pair's_order": {"agree": 3, "disagree": 0}}, "PBE0-D3(BJ) against ωB97M-V": {"on_each_member's_sign": {"agree": 3, "disagree": 0}, "on_each_pair's_order": {"agree": 3, "disagree": 0}, "mean_difference": -0.143, "mean_absolute_difference_as_percent_of_the_mean_size": 7.7, "mean_absolute_difference_in_changes_between_members_as_percent_of_their_mean_size": 14.1}, "r²SCAN-D4 against ωB97M-V": {"on_each_member's_sign": {"agree": 3, "disagree": 0}, "on_each_pair's_order": {"agree": 3, "disagree": 0}, "mean_difference": -0.31, "mean_absolute_difference_as_percent_of_the_mean_size": 16.7, "mean_absolute_difference_in_changes_between_members_as_percent_of_their_mean_size": 16.2}, "B2GP-PLYP-D3(BJ) against ωB97M-V": {"on_each_member's_sign": {"agree": 3, "disagree": 0}, "on_each_pair's_order": {"agree": 3, "disagree": 0}, "mean_difference": -0.01, "mean_absolute_difference_as_percent_of_the_mean_size": 2.3, "mean_absolute_difference_in_changes_between_members_as_percent_of_their_mean_size": 9.1}, "CCSD(T) against ωB97M-V": {"on_each_member's_sign": {"agree": 3, "disagree": 0}, "on_each_pair's_order": {"agree": 3, "disagree": 0}, "mean_difference": -0.0833, "mean_absolute_difference_as_percent_of_the_mean_size": 4.5, "mean_absolute_difference_in_changes_between_members_as_percent_of_their_mean_size": 5.1}}}]}